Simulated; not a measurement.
{"formula": "La3Si2O", "space_group": "C2/c", "property": "optical response and colour of a metal", "method": {"name": "r²SCAN", "program": "dft", "known_error": "In our tests on 21 metals, its reflectance near 633 nm missed the measured one by 4 percentage points in the median, but by 19 to 28 in copper, TiN and AuAl₂, and in an earlier test by 38 in VN."}, "notes": ["The spectrum is that of independent particles, without local fields or spin–orbit coupling. The free electrons' damping isn't calculated, but taken as 0.1 eV. The transitions between bands are smeared by 0.1 eV, and their lifetimes, which would smooth peaks and dips, are left out.", "A reflectance is a flat surface's at normal incidence, and the colour is that of its mirror reflection in daylight. They and ε are means over polarisations. The film is free-standing and has that mean ε, and the sunlight is AM1.5G. The sphere is far smaller than the wavelength, and a value for a range is a mean over photon energy. The dip is the lowest clear local minimum from 390 to 750 nm, and its place is only rough.", "r²SCAN misplaces the f levels of La, so the transitions from or to them are unreliable.", "The lowest plasmon is taken as the first energy at which ε₁ rises through zero with an ε₂ under 2, or under 5 if that zero is sharp. The strongest peak of energy loss can lie far higher. Over 8 eV ε₁ often grazes zero, so the plasmon can be many eV wide, and another zero could have counted. Its energy hasn't been tested against measurement."], "structure": {"cell": {"a": 12.265, "b": 6.278, "c": 8.053, "beta": 101.65}, "sites": [["La", "4e", 0, 0.0947, 0.25], ["La", "8f", 0.1454, 0.3918, 0.6501], ["Si", "8f", 0.1756, 0.1297, 0.0185], ["O", "4e", 0, 0.453, 0.25]], "relaxed_in": "r²SCAN", "starting_structure": "a calculated one from the Alexandria database"}, "values": {"unscreened_plasma_energy_of_free_electrons_eV": 1.86, "least_unscreened_plasma_energy_over_polarisations_eV": 1.4, "polarisation_of_plasmon_and_onset": "in the direction in which the crystal conducts best", "lowest_plasmon_eV": 13.12, "interband_onset_eV": null, "reflectance_percent": {"450 nm": 43, "550 nm": 45, "633 nm": 42, "650 nm": 41}, "permittivity_at_633_nm": {"ε1": 8.5, "ε2": 13}, "dip_in_reflectance": {"wavelength_nm": 680, "reflectance_percent": 40}, "interband_ε2": {"0.5 eV": 23, "0.75 eV": 12, "1 eV": 16, "1.25 eV": 18, "1.5 eV": 15, "2 eV": 14, "3 eV": 11, "5 eV": 6.0}, "colour_CIELAB": {"L*": 73, "a*": -3, "b*": 1, "C*": 3}, "sunlight_absorbed_by_an_opaque_piece_percent": 56, "daylight_through_a_10_nm_film_percent": 29, "width_of_hyperbolic_range_eV": 0.0, "absorption_of_a_small_sphere_in_water_um2_per_um3": {"400 to 700 nm": 15, "700 to 1350 nm": 5.7}, "mean_interband_ε2_from_800_to_2500_nm": 16}, "ground_state": {"method": "r²SCAN", "program": "dft", "energy_above_hull_meV_per_atom": 84, "magnetic_order": "none"}, "notes_on_the_results": {"notes": ["The free electrons' plasma energy is 1.86 eV (2.1 along b, 2.0 perpendicular to the bc plane and 1.4 along c). The plasmon is given for light polarised in the direction in which the crystal conducts best. That polarisation's ε₁ first rises through zero at 0.71 eV, but with an ε₂ of 10 that is too damped to count as a plasmon. The lowest zero that is sharp, or has little loss, is the plasmon at 13.12 eV.", "Up to 8 eV, the mean ε₂ of the transitions between bands has local peaks of 18 at 1.2 eV and 15 at 2.3 eV. For light polarised in the direction in which the crystal conducts best, the ε₂ of the transitions between bands is already over 1 at 0.3 eV, the lowest energy that is looked at, so no onset is given. A clear window, in which it stays under 1 just above the plasmon, is looked for only where the plasmon lies under 5 eV.", "At 633 nm, depending on the polarisation, the reflectance runs from 40 to 45%, a contrast of 5 points.", "The absorption of a small sphere of it in water has no strong, clear peak between 0.5 and 5 eV, but rises to 62 μm² per μm³ by 5 eV. The sphere's plasmon needs ε₁ near −3.5 and a small ε₂.", "From 3.46 eV to 5.13 eV, ε₁ is negative for one polarisation and positive for another, and that is the widest of several such stretches. But to count as hyperbolic it has to be larger in size than ε₂ in both, and no such range is 0.05 eV wide. Within that stretch it comes nearest at 3.62 eV, where ε is −1.5 + 11i along b and 1.2 + 9.3i at 41° from c."]}, "run_times": {"this_property": ["r²SCAN single point with independent-particle optics (12 atoms, 240 k-points, 156 empty bands): 2.0 h on 16 vCPUs (AMD EPYC)."]}}